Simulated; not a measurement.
{"formula": "WPd5Ag2", "space_group": "I4/mmm", "property": "relaxed structure and formation energy", "method": {"name": "r²SCAN", "program": "dft", "known_error": "On alloys and other crystals with few anions or none in our tests, it missed measured formation enthalpies by 0.05 eV per atom and volumes by 1.5% on average. Its competing phases and elements may have used any of our builds. Put on one zero, their energies agreed within 0.13 meV per atom in nine of ten, but about one magnetic run in fifty ended in another state."}, "notes": ["A learned potential took the relaxation's first steps, and DFT finished it. No distortion of lower symmetry was looked for, except any that an order of spins or orbitals brings, so the crystal may be unstable against one.", "The values with spin–orbit coupling rest on a further run, with no atom moved. All the others leave it out.", "The hull is built from a list of measured and predicted phases of these elements, in the same method. Most of those were relaxed by a learned potential and then loosely by DFT, which in a few left the potential's cell as it was.", "In our tests the cohesive energies of 22 transition metals missed by 0.4 eV per atom on average, and a compound carries its elements' errors in proportion.", "The states at the Fermi level are averaged over about 0.1 eV.", "A label such as Pd1 counts that element's sites, in the structure's order.", "The formation energy is relative to bcc W, fcc Pd (ferromagnetic in r²SCAN, unlike the real metal; the moments lower that metal by about 10 meV per Pd atom) and fcc Ag.", "Our list of phases has no other structure of this formula, so none was compared."], "structure": {"cell": {"a": 3.965, "c": 15.748}, "sites": [["W", "2a", 0, 0, 0], ["Pd", "2b", 0, 0, 0.5], ["Pd", "8g", 0, 0.5, 0.1166], ["Ag", "4e", 0, 0, 0.2534]], "relaxed_in": "r²SCAN", "before_relaxation": {"source": "a calculated one from the Alexandria database", "space_group": "I4/mmm", "cell": {"a": 4, "c": 15.949}, "sites": [["W", "2a", 0, 0, 0], ["Pd", "2b", 0, 0, 0.5], ["Pd", "8g", 0, 0.5, 0.1165], ["Ag", "4e", 0, 0, 0.2532]]}}, "values": {"formation_energy_eV_per_atom": -0.045, "energy_above_hull_meV_per_atom": 46, "cohesive_energy_eV_per_atom": 4.32, "band_gap_eV": 0.0, "states_at_fermi_level_per_eV_per_atom": 0.77, "unenhanced_sommerfeld_coefficient_mJ_per_K2_per_mol_of_atoms": 1.81, "density_g_per_cm3": 12.5, "volume_Å3_per_atom": 15.47, "magnetic_order": "none", "formation_energy_with_spin_orbit_eV_per_atom": -0.044, "band_gap_with_spin_orbit_eV": 0.0, "states_at_fermi_level_with_spin_orbit_per_eV_per_atom": 0.72, "dimensions_of_bonding": 3, "is_polar": false, "nearest_neighbours_Å": {"Pd–Pd": 2.7, "W–Pd": 2.7, "Ag–Ag": 2.81}, "neighbours": {"W": "12 Pd (8 at 2.70 and 4 at 2.80 Å) [cuboctahedron]", "Pd1": "8 Pd at 2.70 Å and 4 W at 2.80 Å [cuboctahedron]", "Pd2": "2 W at 2.70 Å, 6 Pd (2 at 2.70 and 4 at 2.80 Å) and 4 Ag (2 at 2.85 and 2 at 2.93 Å) [cuboctahedron]", "Ag": "4 Ag at 2.81 Å and 8 Pd (4 at 2.85 and 4 at 2.93 Å) [cuboctahedron]"}, "shortest_distances_of_other_pairs_Å": {"W–W": 3.96, "W–Ag": 3.99}, "lowest_mixture_of_other_formulas": [{"formula": "WPd8", "space_group": "I4/mmm", "share_of_atoms": 0.609, "formation_energy_eV_per_atom": -0.107, "structure_is_from": "Alexandria"}, {"formula": "PdAg3", "space_group": "P4/mmm", "share_of_atoms": 0.333, "formation_energy_eV_per_atom": -0.075, "structure_is_by_analogy": true}, {"formula": "W", "share_of_atoms": 0.057}], "energy_above_that_mixture_meV_per_atom": 46}, "notes_on_the_results": {"notes": ["No lower state came from starting with parallel or opposed spins."]}, "run_times": {"relaxation_and_ground_state": ["The learned potential PET-MAD, first guess at the structure, which DFT may not use (8 atoms): 10 s on 4 vCPUs (Intel Xeon).", "r²SCAN single point, 9 runs (8 atoms): from 7 s (392 k-points, light settings) to 18 s (800 k-points) on 4 vCPUs (AMD EPYC), summing to 97 s.", "r²SCAN single point, 3 runs (16 atoms, spin-polarised, light settings): from 18 s (196 k-points) to 27 s (288 k-points) on 16 vCPUs (AMD EPYC), summing to 64 s.", "r²SCAN relaxation (8 atoms, 400 k-points, 6 steps): 17 s on 4 vCPUs (AMD EPYC).", "r²SCAN single point with band energies (8 atoms, 400 k-points, bands at 172 k-points): 27 s on 4 vCPUs (AMD EPYC).", "r²SCAN single point with density of states (8 atoms, 144 k-points, 1,152-point k-mesh for the density of states): 17 s on 4 vCPUs (AMD EPYC).", "r²SCAN+SOC single point with density of states (8 atoms, 144 k-points, 1,152-point k-mesh for the density of states): 17 s on 16 vCPUs (AMD EPYC).", "Together these used 33 vCPU-minutes."]}}